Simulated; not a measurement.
{"subject": "A step of wet etching: the Si–O bond of SiF₃–OSiH₃, attacked in water by HF, with 6 further water molecules", "context": "The cluster is a free molecule that stands for one site of SiO₂, with no lattice to hold it. The etchant is met in dilute HF. Clusters and etchants are crossed systematically, so this needn't be a workable etch, and one step's rate isn't a film's etch rate.", "cluster_smiles": "F[Si:1](F)(F)[O:2][SiH3]", "etchant_smiles": "[FH:3]", "numbered_atoms": "1 is the centre, 2 leaves it, and 3 or an atom like it attacks. Protons on N, O, S and halogens are free to move, so the names are of the starting forms.", "total_charge": 0, "method": {"search": "A learned potential (OrbMol-v2), with a correction for the solvent that we fitted to DFT, searched at random for the complexes, intermediates and saddles, with protons passing directly or by way of the other molecules. It kept only paths on which the named etchant breaks the named bond, though a water may bind the centre too, and which leave the cluster's other bonds whole. So an attack by another of the molecules, on another bond or on a capping group may be faster. Most of that search ran on a quicker network that we taught to copy the potential, which then refined the lowest. All structures are closed shells, so no path by way of radicals, or of the solid's own electrons and holes, was searched.", "structures_and_vibrations": "B3LYP-D4 in PySCF, in a C-PCM continuum of water with SMD's radii (but at least 2 Å for metals), then converged the lowest candidates, followed each saddle downhill to both its ends by relaxations in short steps, and gave the vibrations, by differences of its forces. Its basis is def2-SVP on H to F, and def2-TZVP on heavier atoms without the main groups' f functions, with diffuse functions on N, chalcogens and halogens. Every structure, vibration and energy here is from DFT or beyond. ", "energies": "Final energies are single points by PySCF, in the def2-TZVPD basis with density fitting, in SMD's continuum of water at 25 °C, with SMD18's radii for Br and I and at least 2 Å for each metal. Elements past Kr have def2's scalar-relativistic core potentials, and there is no other relativity, no spin–orbit coupling and no counterpoise correction. The second continuum is C-PCM, with 1.2 times the van der Waals radii (1.32 Å for H, and at least 2.4 Å for metals) and no surface tensions. The values in a vacuum are on the same structures. There most ions with two or more negative charges don't bind their last electrons, which only the basis holds in. CCSD(T) is a composite estimate of its basis limit in a vacuum, with ωB97M-V's solvation energy added: Hartree–Fock in quadruple zeta, MP2's correlation extrapolated from triple and quadruple zeta (both by PySCF), and Psi4's DLPNO-CCSD(T) less its local MP2 in triple zeta, with its normal cut-offs, but for a tight one on pairs and looser ones on triples. The bases are jun-cc-pV(n+d)Z for H, B to F and Al to Cl, cc-pwCVnZ for the d block, and aug-cc-pwCVnZ less its highest diffuse shell for the heavier p block, with core potentials from Cu on. The d block's outer cores and the heavier p block's d shells are correlated, and other cores are frozen. On 14 small reactions of ours, the local approximation was 0.014 eV (0.6% of their mean size) from canonical CCSD(T) on average, and at most 0.04 eV (3%), and bound every complex a little too weakly.", "charges_and_bond_orders": "Charges, Wiberg's bond orders (both in intrinsic atomic orbitals) and frontier levels are ωB97M-V's in SMD. Atoms are numbered by their lines in that point's own structure, and angles are in degrees.", "free_energies": "A free energy adds to each method's energy the zero-point and thermal terms of a rigid rotor and harmonic oscillator, with Grimme's free-rotor entropy for soft modes, at 1 mol/L. Each state is the lowest arrangement that was found for it, with no symmetry number or entropy of conformers, so values are for one bond. Changes of conformer and of hydrogen bonds, the moves of protons away from an intermediate's centre or within the reactants' and products' complexes, and a metal's uptake of water are all taken to be fast.", "barriers_and_rates": "The barrier is the largest rise in free energy along the path, from the separate reactants, their complex, or any intermediate that is reached before that rise's top. B3LYP-D4, with estimated thermal terms, judges which minima off the path are so reached. But where such a minimum seemed deep enough to raise the barrier, and its way in lay within about 30 kJ/mol of that top, ωB97M-V at 25 °C settles it for all methods. Every method's barrier is along the path that is lowest by ωB97M-V, which needn't be its own lowest. Rates are Eyring's, with no tunnelling or recrossing. The continuum is that of pure water at 25 °C at every temperature, which is a rough stand-in for a hot or concentrated bath, and its own entropy is counted in the energy. Bringing molecules together costs a gas's entropy here, so a barrier from the separate reactants probably grows too fast with temperature, by roughly 15 kJ/mol in 100 K, and these rates give no reliable activation energy."}, "known_errors": "These calculations missed their check against measurements, in every method. On 31 measured rates of molecules in water, ωB97M-V's barriers are 13 kJ/mol (17%) off on average, which is over a hundredfold in rate. It orders 49 of 53 clearly different pairs of molecules' rates rightly, but its differences are about as far off as the measured ones are large. Against 19 etch rates of Si, Ge and their compounds, each taken as one site's barrier, it's 27 kJ/mol (30%) off, and orders only 16 of 21 clear pairs rightly, so it doesn't predict selectivities. Its 22 activation energies are 30 kJ/mol (51%) too low on average. No molecule tested an oxidation, fluoride's attack on Si, or any bond of Si or Ge but Si–O, and nothing tested HfO₂, ZrO₂, a low-k film or any III–V compound but AlN. For Si–O bonds, ωB97M-V's barriers are 13 kJ/mol (19%) too high on average for four methylsiloxanes with H₃O⁺ and OH⁻, but 30 (30%) too low against six etch rates of silica. In our own tests, three new searches in place of the one, with an earlier and less thorough way of following them up, moved 102 barriers by 4 kJ/mol (6%) on average, 13 of them by over 10, and by at most 26. Converging and vibrating the structures again in a triple-zeta basis on every atom moved 21 smaller cases' barriers by 1.2 kJ/mol (1.4%) on average, and by at most 4. The forces leave out the grid's response. Adding it, on a finer grid, moved 34 structures' free energies by 0.3 kJ/mol on average (0.4% of a typical barrier), and by at most 3.", "separate_reactants": {"about": "The zero of every level is the cluster alone at 1 mol/L, and the etchant together with its waters at 1 mol/L, each in the continuum.", "cluster": {"centre": "Si2", "centre's_charge": 2.16, "centre's_neighbours": [{"atoms": "Si2–O5", "group": "O(Si), which leaves", "length_ang": 1.569, "bond_order": 0.81, "charge": -1.02, "hydrogen_bonds_accepted": 0}, {"atoms": "Si2–F1", "group": "F", "length_ang": 1.585, "bond_order": 0.66, "charge": -0.57, "hydrogen_bonds_accepted": 0, "angle_from_the_leaving_atom": 112}, {"atoms": "Si2–F3", "group": "F", "length_ang": 1.586, "bond_order": 0.66, "charge": -0.57, "hydrogen_bonds_accepted": 0, "angle_from_the_leaving_atom": 112}, {"atoms": "Si2–F4", "group": "F", "length_ang": 1.586, "bond_order": 0.66, "charge": -0.57, "hydrogen_bonds_accepted": 0, "angle_from_the_leaving_atom": 112}], "highest_filled_eV": -11.712, "lowest_empty_eV": 0.612}, "etchant_with_its_waters": {"molecules": "HF + 6 H₂O", "highest_filled_eV": -11.589}}, "mechanism": "associative: the centre takes a new group, and the bond breaks afterwards", "lowest_path_found": [{"point": "the reactants' complex", "molecules": "Si₂H₃OF₃ + HF + 6 H₂O", "free_energy_at_25_C_kJ_per_mol": {"ωB97M-V": 26.9, "PBE0-D3(BJ)": 32.5, "r²SCAN-D4": 26.3, "LC-ωPBE-D3(BJ)": 31.8, "ωB97M-V in C-PCM": 33.7}, "energy_without_thermal_terms_by_ωB97M-V_kJ_per_mol": -27.7, "centre": "Si2", "centre's_charge": 2.12, "centre's_neighbours": [{"atoms": "Si2–O5", "group": "O(Si), which leaves", "length_ang": 1.579, "bond_order": 0.8, "charge": -1.01, "hydrogen_bonds_accepted": 0}, {"atoms": "Si2–F1", "group": "F", "length_ang": 1.594, "bond_order": 0.65, "charge": -0.57, "hydrogen_bonds_accepted": 0, "angle_from_the_leaving_atom": 108}, {"atoms": "Si2–F3", "group": "F", "length_ang": 1.585, "bond_order": 0.66, "charge": -0.56, "hydrogen_bonds_accepted": 0, "angle_from_the_leaving_atom": 115}, {"atoms": "Si2–F4", "group": "F", "length_ang": 1.583, "bond_order": 0.66, "charge": -0.56, "hydrogen_bonds_accepted": 0, "angle_from_the_leaving_atom": 115}]}, {"point": "held point 1", "what": "No lower saddle was found for this part, in which Si2–F7 forms. In its place this is the structure relaxed with Si2–F7 held apart, from which DFT falls to the bonded side when it's let go.", "force_left_on_that_bond_eV_per_ang": 0.08, "free_energy_at_25_C_kJ_per_mol": {"ωB97M-V": 31.9, "PBE0-D3(BJ)": 34.6, "r²SCAN-D4": 25.3, "LC-ωPBE-D3(BJ)": 34.1, "ωB97M-V in C-PCM": 47.8}, "energy_without_thermal_terms_by_ωB97M-V_kJ_per_mol": -29.0, "centre": "Si2", "centre's_charge": 2.13, "centre's_neighbours": [{"atoms": "Si2–O5", "group": "O(Si), which leaves", "length_ang": 1.575, "bond_order": 0.81, "charge": -1.01, "hydrogen_bonds_accepted": 0}, {"atoms": "Si2–F1", "group": "F", "length_ang": 1.584, "bond_order": 0.66, "charge": -0.56, "hydrogen_bonds_accepted": 0, "angle_from_the_leaving_atom": 113}, {"atoms": "Si2–F3", "group": "F", "length_ang": 1.588, "bond_order": 0.66, "charge": -0.57, "hydrogen_bonds_accepted": 0, "angle_from_the_leaving_atom": 110}, {"atoms": "Si2–F4", "group": "F", "length_ang": 1.583, "bond_order": 0.66, "charge": -0.56, "hydrogen_bonds_accepted": 0, "angle_from_the_leaving_atom": 114}, {"atoms": "Si2–F7", "group": "F", "length_ang": 3.277, "bond_order": 0, "charge": -0.64, "hydrogen_bonds_accepted": 3, "angle_from_the_leaving_atom": 69}]}, {"point": "intermediate 1", "what": "an adduct", "molecules": "Si₂H₃OF₄⁻ + H₃O⁺ + 5 H₂O", "free_energy_at_25_C_kJ_per_mol": {"ωB97M-V": -12.3, "PBE0-D3(BJ)": -6.6, "r²SCAN-D4": -15.4, "LC-ωPBE-D3(BJ)": -8.2, "ωB97M-V in C-PCM": 3.4}, "energy_without_thermal_terms_by_ωB97M-V_kJ_per_mol": -82.9, "centre": "Si2", "centre's_charge": 2.04, "centre's_neighbours": [{"atoms": "Si2–O5", "group": "O(Si), which leaves", "length_ang": 1.655, "bond_order": 0.68, "charge": -1.02, "hydrogen_bonds_accepted": 1}, {"atoms": "Si2–F1", "group": "F", "length_ang": 1.699, "bond_order": 0.51, "charge": -0.61, "hydrogen_bonds_accepted": 1, "angle_from_the_leaving_atom": 92}, {"atoms": "Si2–F3", "group": "F", "length_ang": 1.63, "bond_order": 0.61, "charge": -0.59, "hydrogen_bonds_accepted": 0, "angle_from_the_leaving_atom": 120}, {"atoms": "Si2–F4", "group": "F", "length_ang": 1.627, "bond_order": 0.61, "charge": -0.59, "hydrogen_bonds_accepted": 0, "angle_from_the_leaving_atom": 120}, {"atoms": "Si2–F7", "group": "F", "length_ang": 1.717, "bond_order": 0.49, "charge": -0.61, "hydrogen_bonds_accepted": 1, "angle_from_the_leaving_atom": 92}]}, {"point": "saddle 1", "what": "Between the two ends of its descents, Si2–O12 forms.", "unstable_mode_per_cm": "53i", "that_mode_mostly_changes": ["Si2–O12"], "free_energy_at_25_C_kJ_per_mol": {"ωB97M-V": 12.5, "PBE0-D3(BJ)": 24.5, "r²SCAN-D4": 9.8, "LC-ωPBE-D3(BJ)": 20.7, "ωB97M-V in C-PCM": 31.7}, "energy_without_thermal_terms_by_ωB97M-V_kJ_per_mol": -62.0, "centre": "Si2", "centre's_charge": 2.02, "centre's_neighbours": [{"atoms": "Si2–O5", "group": "O(Si), which leaves", "length_ang": 1.668, "bond_order": 0.67, "charge": -1.03, "hydrogen_bonds_accepted": 0}, {"atoms": "Si2–F1", "group": "F", "length_ang": 1.681, "bond_order": 0.53, "charge": -0.62, "hydrogen_bonds_accepted": 0, "angle_from_the_leaving_atom": 92}, {"atoms": "Si2–F3", "group": "F", "length_ang": 1.675, "bond_order": 0.55, "charge": -0.59, "hydrogen_bonds_accepted": 1, "angle_from_the_leaving_atom": 151}, {"atoms": "Si2–F4", "group": "F", "length_ang": 1.632, "bond_order": 0.59, "charge": -0.61, "hydrogen_bonds_accepted": 0, "angle_from_the_leaving_atom": 107}, {"atoms": "Si2–F7", "group": "F", "length_ang": 1.695, "bond_order": 0.51, "charge": -0.6, "hydrogen_bonds_accepted": 1, "angle_from_the_leaving_atom": 89}, {"atoms": "Si2–O12", "group": "OH₂", "length_ang": 2.748, "bond_order": 0.08, "charge": -0.71, "hydrogen_bonds_accepted": 1, "angle_from_the_leaving_atom": 77}]}, {"point": "intermediate 2", "what": "an adduct", "molecules": "Si₂H₅O₂F₄⁻ + H₃O⁺ + 4 H₂O", "free_energy_at_25_C_kJ_per_mol": {"ωB97M-V": -4.8, "PBE0-D3(BJ)": 8.1, "r²SCAN-D4": -6.9, "LC-ωPBE-D3(BJ)": -0.3, "ωB97M-V in C-PCM": 16.0}, "energy_without_thermal_terms_by_ωB97M-V_kJ_per_mol": -86.2, "centre": "Si2", "centre's_charge": 1.97, "centre's_neighbours": [{"atoms": "Si2–O5", "group": "O(Si), which leaves", "length_ang": 1.786, "bond_order": 0.5, "charge": -0.97, "hydrogen_bonds_accepted": 1}, {"atoms": "Si2–F1", "group": "F", "length_ang": 1.713, "bond_order": 0.48, "charge": -0.61, "hydrogen_bonds_accepted": 1, "angle_from_the_leaving_atom": 89}, {"atoms": "Si2–F3", "group": "F", "length_ang": 1.691, "bond_order": 0.51, "charge": -0.62, "hydrogen_bonds_accepted": 0, "angle_from_the_leaving_atom": 90}, {"atoms": "Si2–F4", "group": "F", "length_ang": 1.69, "bond_order": 0.53, "charge": -0.65, "hydrogen_bonds_accepted": 0, "angle_from_the_leaving_atom": 178}, {"atoms": "Si2–F7", "group": "F", "length_ang": 1.686, "bond_order": 0.52, "charge": -0.65, "hydrogen_bonds_accepted": 0, "angle_from_the_leaving_atom": 91}, {"atoms": "Si2–O11", "group": "OH₂", "length_ang": 1.855, "bond_order": 0.42, "charge": -0.7, "hydrogen_bonds_accepted": 0, "angle_from_the_leaving_atom": 90}]}, {"point": "saddle 2", "what": "Between the two ends of its descents, H24 moves from O13 to O5.", "unstable_mode_per_cm": "497i", "that_mode_mostly_changes": ["O13–H24", "O5–H24"], "free_energy_at_25_C_kJ_per_mol": {"ωB97M-V": -11.5, "PBE0-D3(BJ)": 0.6, "r²SCAN-D4": -15.0, "LC-ωPBE-D3(BJ)": -7.8, "ωB97M-V in C-PCM": 3.7}, "energy_without_thermal_terms_by_ωB97M-V_kJ_per_mol": -85.4, "note": "By ωB97M-V, with the thermal terms, it lies under a neighbouring minimum, and so is no barrier from that side.", "centre": "Si2", "centre's_charge": 1.98, "centre's_neighbours": [{"atoms": "Si2–O5", "group": "OH(Si), which leaves", "length_ang": 1.836, "bond_order": 0.45, "charge": -0.9, "hydrogen_bonds_accepted": 0}, {"atoms": "Si2–F1", "group": "F", "length_ang": 1.704, "bond_order": 0.49, "charge": -0.61, "hydrogen_bonds_accepted": 1, "angle_from_the_leaving_atom": 88}, {"atoms": "Si2–F3", "group": "F", "length_ang": 1.686, "bond_order": 0.52, "charge": -0.62, "hydrogen_bonds_accepted": 0, "angle_from_the_leaving_atom": 87}, {"atoms": "Si2–F4", "group": "F", "length_ang": 1.679, "bond_order": 0.54, "charge": -0.64, "hydrogen_bonds_accepted": 0, "angle_from_the_leaving_atom": 179}, {"atoms": "Si2–F7", "group": "F", "length_ang": 1.68, "bond_order": 0.52, "charge": -0.64, "hydrogen_bonds_accepted": 0, "angle_from_the_leaving_atom": 89}, {"atoms": "Si2–O11", "group": "OH₂", "length_ang": 1.83, "bond_order": 0.44, "charge": -0.71, "hydrogen_bonds_accepted": 0, "angle_from_the_leaving_atom": 90}], "other_changing_bonds": [{"atoms": "O5–H24", "length_ang": 1.187, "bond_order": 0.43}, {"atoms": "O13–H24", "length_ang": 1.23, "bond_order": 0.4}]}, {"point": "intermediate 3", "what": "an adduct", "molecules": "Si₂H₆O₂F₄ + 5 H₂O", "free_energy_at_25_C_kJ_per_mol": {"ωB97M-V": -11.9, "PBE0-D3(BJ)": 2.4, "r²SCAN-D4": -11.8, "LC-ωPBE-D3(BJ)": -6.5, "ωB97M-V in C-PCM": 0.6}, "energy_without_thermal_terms_by_ωB97M-V_kJ_per_mol": -89.5, "centre": "Si2", "centre's_charge": 1.99, "centre's_neighbours": [{"atoms": "Si2–O5", "group": "OH(Si), which leaves", "length_ang": 1.879, "bond_order": 0.41, "charge": -0.85, "hydrogen_bonds_accepted": 0}, {"atoms": "Si2–F1", "group": "F", "length_ang": 1.698, "bond_order": 0.5, "charge": -0.61, "hydrogen_bonds_accepted": 1, "angle_from_the_leaving_atom": 88}, {"atoms": "Si2–F3", "group": "F", "length_ang": 1.682, "bond_order": 0.52, "charge": -0.62, "hydrogen_bonds_accepted": 0, "angle_from_the_leaving_atom": 86}, {"atoms": "Si2–F4", "group": "F", "length_ang": 1.671, "bond_order": 0.54, "charge": -0.64, "hydrogen_bonds_accepted": 0, "angle_from_the_leaving_atom": 178}, {"atoms": "Si2–F7", "group": "F", "length_ang": 1.675, "bond_order": 0.53, "charge": -0.64, "hydrogen_bonds_accepted": 0, "angle_from_the_leaving_atom": 89}, {"atoms": "Si2–O11", "group": "OH₂", "length_ang": 1.814, "bond_order": 0.46, "charge": -0.71, "hydrogen_bonds_accepted": 0, "angle_from_the_leaving_atom": 89}]}, {"point": "saddle 3", "what": "Between the two ends of its descents, Si2–O5 breaks and H23 moves from O12 to O11.", "unstable_mode_per_cm": "67i", "that_mode_mostly_changes": ["Si2–O5"], "free_energy_at_25_C_kJ_per_mol": {"ωB97M-V": 11.7, "PBE0-D3(BJ)": 22.4, "r²SCAN-D4": 9.1, "LC-ωPBE-D3(BJ)": 18.8, "ωB97M-V in C-PCM": 26.9}, "energy_without_thermal_terms_by_ωB97M-V_kJ_per_mol": -59.5, "centre": "Si2", "centre's_charge": 2.03, "centre's_neighbours": [{"atoms": "Si2–O5", "group": "OH(Si), which leaves", "length_ang": 2.852, "bond_order": 0.06, "charge": -0.91, "hydrogen_bonds_accepted": 0}, {"atoms": "Si2–F1", "group": "F", "length_ang": 1.697, "bond_order": 0.51, "charge": -0.61, "hydrogen_bonds_accepted": 1, "angle_from_the_leaving_atom": 85}, {"atoms": "Si2–F3", "group": "F", "length_ang": 1.634, "bond_order": 0.59, "charge": -0.61, "hydrogen_bonds_accepted": 0, "angle_from_the_leaving_atom": 176}, {"atoms": "Si2–F4", "group": "F", "length_ang": 1.651, "bond_order": 0.58, "charge": -0.6, "hydrogen_bonds_accepted": 0, "angle_from_the_leaving_atom": 72}, {"atoms": "Si2–F7", "group": "F", "length_ang": 1.681, "bond_order": 0.54, "charge": -0.64, "hydrogen_bonds_accepted": 0, "angle_from_the_leaving_atom": 85}, {"atoms": "Si2–O12", "group": "OH", "length_ang": 1.686, "bond_order": 0.66, "charge": -0.86, "hydrogen_bonds_accepted": 1, "angle_from_the_leaving_atom": 75}], "other_changing_bonds": [{"atoms": "O11–H23", "length_ang": 1.039, "bond_order": 0.63}, {"atoms": "O12–H23", "length_ang": 1.495, "bond_order": 0.2}]}, {"point": "the products' complex", "molecules": "SiHOF₄⁻ + SiH₄O + H₃O⁺ + 4 H₂O", "free_energy_at_25_C_kJ_per_mol": {"ωB97M-V": -0.7, "PBE0-D3(BJ)": 3.0, "r²SCAN-D4": -4.8, "LC-ωPBE-D3(BJ)": 1.5, "ωB97M-V in C-PCM": 13.2}, "energy_without_thermal_terms_by_ωB97M-V_kJ_per_mol": -70.4, "centre": "Si2", "centre's_charge": 2.05, "centre's_neighbours": [{"atoms": "Si2–O5", "group": "OH(Si), which leaves", "length_ang": 3.99, "bond_order": 0, "charge": -0.9, "hydrogen_bonds_accepted": 1}, {"atoms": "Si2–F1", "group": "F", "length_ang": 1.688, "bond_order": 0.52, "charge": -0.65, "hydrogen_bonds_accepted": 0}, {"atoms": "Si2–F3", "group": "F", "length_ang": 1.638, "bond_order": 0.59, "charge": -0.6, "hydrogen_bonds_accepted": 0}, {"atoms": "Si2–F4", "group": "F", "length_ang": 1.637, "bond_order": 0.59, "charge": -0.6, "hydrogen_bonds_accepted": 0}, {"atoms": "Si2–F7", "group": "F", "length_ang": 1.693, "bond_order": 0.52, "charge": -0.65, "hydrogen_bonds_accepted": 0}, {"atoms": "Si2–O12", "group": "OH", "length_ang": 1.667, "bond_order": 0.68, "charge": -0.87, "hydrogen_bonds_accepted": 1}], "imaginary_modes_counted_as_real_per_cm": ["14i"]}], "barrier": {"at_25_C_kJ_per_mol": {"ωB97M-V": 31.9, "PBE0-D3(BJ)": 34.6, "r²SCAN-D4": 26.3, "LC-ωPBE-D3(BJ)": 34.1, "ωB97M-V in C-PCM": 47.8}, "range_over_the_methods_kJ_per_mol": 21.5, "that_range_as_percent_of_ωB97M-V's_barrier": 67, "by_ωB97M-V_it_runs": "from the separate reactants to held point 1", "its_parts_by_ωB97M-V_kJ_per_mol": {"energy_in_a_vacuum": -28.4, "the_continuum": -0.6, "zero_point_energy": 7.4, "thermal_enthalpy": 1.1, "minus_T_times_entropy": 52.5}, "the_same_rise_by_the_structures'_B3LYP-D4_kJ_per_mol": 33.8}, "rates": [{"celsius": 25, "barrier_by_ωB97M-V_kJ_per_mol": 31.9, "log10_of_the_rate_per_second_with_1_mol_per_L_of_etchant": {"ωB97M-V": 7.2, "PBE0-D3(BJ)": 6.7, "r²SCAN-D4": 8.2, "LC-ωPBE-D3(BJ)": 6.8, "ωB97M-V in C-PCM": 4.4}, "log10_of_the_dilute_rate_constant_from_the_separate_reactants_by_ωB97M-V_L_per_mol_s": 7.2}, {"celsius": 80, "barrier_by_ωB97M-V_kJ_per_mol": 42.1, "log10_of_the_rate_per_second_with_1_mol_per_L_of_etchant": {"ωB97M-V": 6.6, "PBE0-D3(BJ)": 6.2, "r²SCAN-D4": 7.6, "LC-ωPBE-D3(BJ)": 6.3, "ωB97M-V in C-PCM": 4.3}}], "other_minima": [{"point": "intermediate 4", "what": "an adduct", "molecules": "Si₂H₅O₂F₄⁻ + H₃O⁺ + 4 H₂O", "free_energy_at_25_C_kJ_per_mol": {"ωB97M-V": 5.0, "PBE0-D3(BJ)": 16.0, "r²SCAN-D4": 1.5, "LC-ωPBE-D3(BJ)": 8.7, "ωB97M-V in C-PCM": 23.3}, "energy_without_thermal_terms_by_ωB97M-V_kJ_per_mol": -75.3, "centre": "Si2", "centre's_charge": 1.98, "centre's_neighbours": [{"atoms": "Si2–O5", "group": "OH(Si), which leaves", "length_ang": 1.934, "bond_order": 0.36, "charge": -0.83, "hydrogen_bonds_accepted": 0}, {"atoms": "Si2–F1", "group": "F", "length_ang": 1.701, "bond_order": 0.49, "charge": -0.61, "hydrogen_bonds_accepted": 1, "angle_from_the_leaving_atom": 87}, {"atoms": "Si2–F3", "group": "F", "length_ang": 1.674, "bond_order": 0.54, "charge": -0.64, "hydrogen_bonds_accepted": 0, "angle_from_the_leaving_atom": 176}, {"atoms": "Si2–F4", "group": "F", "length_ang": 1.692, "bond_order": 0.51, "charge": -0.62, "hydrogen_bonds_accepted": 0, "angle_from_the_leaving_atom": 84}, {"atoms": "Si2–F7", "group": "F", "length_ang": 1.708, "bond_order": 0.49, "charge": -0.62, "hydrogen_bonds_accepted": 1, "angle_from_the_leaving_atom": 88}, {"atoms": "Si2–O12", "group": "OH", "length_ang": 1.743, "bond_order": 0.56, "charge": -0.85, "hydrogen_bonds_accepted": 1, "angle_from_the_leaving_atom": 88}]}], "ways_into_side_wells": [{"from": "the reactants' complex", "to": "an adduct", "point": "held point 2", "what": "No lower saddle was found for this part, in which Si2–O12 forms, H17 moves from F7 to O9 and H26 moves from O12 to O11. In its place this is the structure relaxed with Si2–O12 held apart, from which DFT falls to the bonded side when it's let go.", "force_left_on_that_bond_eV_per_ang": 0.03, "free_energy_at_25_C_kJ_per_mol": {"ωB97M-V": 38.5, "PBE0-D3(BJ)": 41.1, "r²SCAN-D4": 38.1, "LC-ωPBE-D3(BJ)": 42.6, "ωB97M-V in C-PCM": 42.8}, "energy_without_thermal_terms_by_ωB97M-V_kJ_per_mol": -18.1, "centre": "Si2", "centre's_charge": 2.13, "centre's_neighbours": [{"atoms": "Si2–O5", "group": "O(Si), which leaves", "length_ang": 1.589, "bond_order": 0.79, "charge": -1.01, "hydrogen_bonds_accepted": 1}, {"atoms": "Si2–F1", "group": "F", "length_ang": 1.587, "bond_order": 0.66, "charge": -0.57, "hydrogen_bonds_accepted": 0, "angle_from_the_leaving_atom": 111}, {"atoms": "Si2–F3", "group": "F", "length_ang": 1.58, "bond_order": 0.67, "charge": -0.56, "hydrogen_bonds_accepted": 0, "angle_from_the_leaving_atom": 111}, {"atoms": "Si2–F4", "group": "F", "length_ang": 1.582, "bond_order": 0.67, "charge": -0.56, "hydrogen_bonds_accepted": 0, "angle_from_the_leaving_atom": 113}, {"atoms": "Si2–O12", "group": "OH₂", "length_ang": 3.369, "bond_order": 0, "charge": -0.78, "hydrogen_bonds_accepted": 1, "angle_from_the_leaving_atom": 81}]}, {"from": "the reactants' complex", "to": "an adduct", "point": "saddle 4", "what": "Between the two ends of its descents, Si2–O12 forms.", "unstable_mode_per_cm": "157i", "that_mode_mostly_changes": ["Si2–O12"], "free_energy_at_25_C_kJ_per_mol": {"ωB97M-V": 43.5, "PBE0-D3(BJ)": 52.3, "r²SCAN-D4": 47.7, "LC-ωPBE-D3(BJ)": 48.7, "ωB97M-V in C-PCM": 53.5}, "energy_without_thermal_terms_by_ωB97M-V_kJ_per_mol": -21.9, "centre": "Si2", "centre's_charge": 2.07, "centre's_neighbours": [{"atoms": "Si2–O5", "group": "O(Si), which leaves", "length_ang": 1.593, "bond_order": 0.77, "charge": -1.02, "hydrogen_bonds_accepted": 0}, {"atoms": "Si2–F1", "group": "F", "length_ang": 1.601, "bond_order": 0.64, "charge": -0.58, "hydrogen_bonds_accepted": 0, "angle_from_the_leaving_atom": 120}, {"atoms": "Si2–F3", "group": "F", "length_ang": 1.629, "bond_order": 0.6, "charge": -0.6, "hydrogen_bonds_accepted": 0, "angle_from_the_leaving_atom": 101}, {"atoms": "Si2–F4", "group": "F", "length_ang": 1.601, "bond_order": 0.64, "charge": -0.57, "hydrogen_bonds_accepted": 0, "angle_from_the_leaving_atom": 119}, {"atoms": "Si2–O12", "group": "OH₂", "length_ang": 2.227, "bond_order": 0.24, "charge": -0.68, "hydrogen_bonds_accepted": 1, "angle_from_the_leaving_atom": 84}]}, {"from": "an adduct", "to": "an adduct", "point": "saddle 5", "what": "Between the two ends of its descents, Si2–O11 forms and H23 moves from F7 to O10.", "unstable_mode_per_cm": "93i", "that_mode_mostly_changes": ["Si2–O11"], "free_energy_at_25_C_kJ_per_mol": {"ωB97M-V": 43.0, "PBE0-D3(BJ)": 52.7, "r²SCAN-D4": 39.1, "LC-ωPBE-D3(BJ)": 48.1, "ωB97M-V in C-PCM": 57.7}, "energy_without_thermal_terms_by_ωB97M-V_kJ_per_mol": -31.2, "centre": "Si2", "centre's_charge": 2.0, "centre's_neighbours": [{"atoms": "Si2–O5", "group": "O(Si), which leaves", "length_ang": 1.682, "bond_order": 0.64, "charge": -1.0, "hydrogen_bonds_accepted": 1}, {"atoms": "Si2–F1", "group": "F", "length_ang": 1.675, "bond_order": 0.54, "charge": -0.61, "hydrogen_bonds_accepted": 0, "angle_from_the_leaving_atom": 91}, {"atoms": "Si2–F3", "group": "F", "length_ang": 1.639, "bond_order": 0.59, "charge": -0.6, "hydrogen_bonds_accepted": 0, "angle_from_the_leaving_atom": 148}, {"atoms": "Si2–F4", "group": "F", "length_ang": 1.628, "bond_order": 0.59, "charge": -0.6, "hydrogen_bonds_accepted": 0, "angle_from_the_leaving_atom": 106}, {"atoms": "Si2–O11", "group": "OH₂", "length_ang": 2.69, "bond_order": 0.1, "charge": -0.75, "hydrogen_bonds_accepted": 1, "angle_from_the_leaving_atom": 77}, {"atoms": "Si2–O13", "group": "OH₂", "length_ang": 1.826, "bond_order": 0.46, "charge": -0.71, "hydrogen_bonds_accepted": 0, "angle_from_the_leaving_atom": 90}], "other_changing_bonds": [{"atoms": "F7–H23", "length_ang": 1.115, "bond_order": 0.43}, {"atoms": "O10–H23", "length_ang": 1.238, "bond_order": 0.39}]}, {"from": "an adduct", "to": "an adduct", "point": "saddle 6", "what": "Between the two ends of its descents, Si2–O11 breaks and H25 moves from O13 to F7.", "unstable_mode_per_cm": "90i", "that_mode_mostly_changes": ["Si2–O11"], "free_energy_at_25_C_kJ_per_mol": {"ωB97M-V": 42.9, "PBE0-D3(BJ)": 51.3, "r²SCAN-D4": 39.2, "LC-ωPBE-D3(BJ)": 45.9, "ωB97M-V in C-PCM": 57.4}, "energy_without_thermal_terms_by_ωB97M-V_kJ_per_mol": -22.9, "centre": "Si2", "centre's_charge": 2.0, "centre's_neighbours": [{"atoms": "Si2–O5", "group": "O(Si), which leaves", "length_ang": 1.702, "bond_order": 0.61, "charge": -0.99, "hydrogen_bonds_accepted": 1}, {"atoms": "Si2–F1", "group": "F", "length_ang": 1.634, "bond_order": 0.59, "charge": -0.61, "hydrogen_bonds_accepted": 0, "angle_from_the_leaving_atom": 107}, {"atoms": "Si2–F3", "group": "F", "length_ang": 1.691, "bond_order": 0.53, "charge": -0.62, "hydrogen_bonds_accepted": 0, "angle_from_the_leaving_atom": 89}, {"atoms": "Si2–F4", "group": "F", "length_ang": 1.655, "bond_order": 0.58, "charge": -0.61, "hydrogen_bonds_accepted": 0, "angle_from_the_leaving_atom": 147}, {"atoms": "Si2–O11", "group": "OH₂", "length_ang": 2.959, "bond_order": 0.06, "charge": -0.8, "hydrogen_bonds_accepted": 0, "angle_from_the_leaving_atom": 77}, {"atoms": "Si2–O13", "group": "OH", "length_ang": 1.732, "bond_order": 0.57, "charge": -0.82, "hydrogen_bonds_accepted": 1, "angle_from_the_leaving_atom": 88}], "other_changing_bonds": [{"atoms": "F7–H25", "length_ang": 1.069, "bond_order": 0.48}, {"atoms": "O13–H25", "length_ang": 1.296, "bond_order": 0.34}]}, {"from": "intermediate 2", "to": "an adduct", "point": "saddle 7", "what": "Between the two ends of its descents, Si2–F7 breaks, H17 moves from O13 to F7 and H26 moves from O12 to O9.", "unstable_mode_per_cm": "113i", "that_mode_mostly_changes": ["Si2–F7"], "free_energy_at_25_C_kJ_per_mol": {"ωB97M-V": 43.9, "PBE0-D3(BJ)": 52.4, "r²SCAN-D4": 32.1, "LC-ωPBE-D3(BJ)": 48.2, "ωB97M-V in C-PCM": 64.2}, "energy_without_thermal_terms_by_ωB97M-V_kJ_per_mol": -32.1, "centre": "Si2", "centre's_charge": 1.98, "centre's_neighbours": [{"atoms": "Si2–O5", "group": "O(Si), which leaves", "length_ang": 1.705, "bond_order": 0.62, "charge": -1.0, "hydrogen_bonds_accepted": 1}, {"atoms": "Si2–F1", "group": "F", "length_ang": 1.692, "bond_order": 0.52, "charge": -0.62, "hydrogen_bonds_accepted": 0, "angle_from_the_leaving_atom": 90}, {"atoms": "Si2–F3", "group": "F", "length_ang": 1.647, "bond_order": 0.56, "charge": -0.62, "hydrogen_bonds_accepted": 0, "angle_from_the_leaving_atom": 101}, {"atoms": "Si2–F4", "group": "F", "length_ang": 1.668, "bond_order": 0.53, "charge": -0.63, "hydrogen_bonds_accepted": 0, "angle_from_the_leaving_atom": 90}, {"atoms": "Si2–F7", "group": "F", "length_ang": 2.505, "bond_order": 0.12, "charge": -0.6, "hydrogen_bonds_accepted": 2, "angle_from_the_leaving_atom": 79}, {"atoms": "Si2–O12", "group": "OH", "length_ang": 1.728, "bond_order": 0.61, "charge": -0.83, "hydrogen_bonds_accepted": 1, "angle_from_the_leaving_atom": 159}], "other_changing_bonds": [{"atoms": "F7–H17", "length_ang": 1.243, "bond_order": 0.32}, {"atoms": "O9–H26", "length_ang": 1.06, "bond_order": 0.59}, {"atoms": "O12–H26", "length_ang": 1.438, "bond_order": 0.23}, {"atoms": "O13–H17", "length_ang": 1.123, "bond_order": 0.51}]}, {"from": "intermediate 3", "to": "intermediate 4", "point": "saddle 8", "what": "Between the two ends of its descents, H22 moves from O11 to O10.", "unstable_mode_per_cm": "491i", "that_mode_mostly_changes": ["O11–H22", "O10–H22"], "free_energy_at_25_C_kJ_per_mol": {"ωB97M-V": -5.5, "PBE0-D3(BJ)": 6.2, "r²SCAN-D4": -8.6, "LC-ωPBE-D3(BJ)": -3.8, "ωB97M-V in C-PCM": 9.1}, "energy_without_thermal_terms_by_ωB97M-V_kJ_per_mol": -73.0, "note": "By ωB97M-V, with the thermal terms, it lies under a neighbouring minimum, and so is no barrier from that side.", "centre": "Si2", "centre's_charge": 1.99, "centre's_neighbours": [{"atoms": "Si2–O5", "group": "OH(Si), which leaves", "length_ang": 1.917, "bond_order": 0.37, "charge": -0.83, "hydrogen_bonds_accepted": 0}, {"atoms": "Si2–F1", "group": "F", "length_ang": 1.669, "bond_order": 0.53, "charge": -0.64, "hydrogen_bonds_accepted": 0, "angle_from_the_leaving_atom": 87}, {"atoms": "Si2–F3", "group": "F", "length_ang": 1.67, "bond_order": 0.55, "charge": -0.63, "hydrogen_bonds_accepted": 0, "angle_from_the_leaving_atom": 178}, {"atoms": "Si2–F4", "group": "F", "length_ang": 1.688, "bond_order": 0.51, "charge": -0.63, "hydrogen_bonds_accepted": 0, "angle_from_the_leaving_atom": 85}, {"atoms": "Si2–F7", "group": "F", "length_ang": 1.702, "bond_order": 0.51, "charge": -0.61, "hydrogen_bonds_accepted": 1, "angle_from_the_leaving_atom": 87}, {"atoms": "Si2–O11", "group": "OH", "length_ang": 1.791, "bond_order": 0.5, "charge": -0.78, "hydrogen_bonds_accepted": 1, "angle_from_the_leaving_atom": 88}], "other_changing_bonds": [{"atoms": "O10–H22", "length_ang": 1.2, "bond_order": 0.43}, {"atoms": "O11–H22", "length_ang": 1.214, "bond_order": 0.41}]}, {"from": "intermediate 2", "to": "an adduct", "point": "saddle 9", "what": "Between the two ends of its descents, Si2–F7 breaks and H17 moves from O13 to F7.", "unstable_mode_per_cm": "69i", "that_mode_mostly_changes": ["Si2–F7"], "free_energy_at_25_C_kJ_per_mol": {"ωB97M-V": 26.6, "PBE0-D3(BJ)": 39.2, "r²SCAN-D4": 24.8, "LC-ωPBE-D3(BJ)": 32.2, "ωB97M-V in C-PCM": 38.6}, "energy_without_thermal_terms_by_ωB97M-V_kJ_per_mol": -35.8, "centre": "Si2", "centre's_charge": 2.0, "centre's_neighbours": [{"atoms": "Si2–O5", "group": "O(Si), which leaves", "length_ang": 1.682, "bond_order": 0.65, "charge": -1.0, "hydrogen_bonds_accepted": 1}, {"atoms": "Si2–F1", "group": "F", "length_ang": 1.673, "bond_order": 0.53, "charge": -0.62, "hydrogen_bonds_accepted": 0, "angle_from_the_leaving_atom": 92}, {"atoms": "Si2–F3", "group": "F", "length_ang": 1.631, "bond_order": 0.59, "charge": -0.61, "hydrogen_bonds_accepted": 0, "angle_from_the_leaving_atom": 105}, {"atoms": "Si2–F4", "group": "F", "length_ang": 1.66, "bond_order": 0.55, "charge": -0.62, "hydrogen_bonds_accepted": 0, "angle_from_the_leaving_atom": 90}, {"atoms": "Si2–F7", "group": "FH", "length_ang": 2.652, "bond_order": 0.08, "charge": -0.57, "hydrogen_bonds_accepted": 0, "angle_from_the_leaving_atom": 79}, {"atoms": "Si2–O12", "group": "OH₂", "length_ang": 1.767, "bond_order": 0.53, "charge": -0.71, "hydrogen_bonds_accepted": 0, "angle_from_the_leaving_atom": 154}], "other_changing_bonds": [{"atoms": "F7–H17", "length_ang": 1.034, "bond_order": 0.53}, {"atoms": "O13–H17", "length_ang": 1.368, "bond_order": 0.29}]}], "net_reaction": {"about": "That bond's reaction with the neutral reagent, between separate molecules in the continuum with no explicit water, each at 1 mol/L but for water, which is pure. Against eight measured equilibria, ωB97M-V's net reactions are 28 kJ/mol (109%) too favourable for the four in which HF replaces a borate's OH, and 6 (47%) off on average for the rest. Against the NBS tables (Wagman et al., J. Phys. Chem. Ref. Data 11, Suppl. 2, 1982), ωB97M-V in SMD hydrates a lone HF 14 kJ/mol (43%) too weakly, and a water 4 kJ/mol (16%) too strongly, which by itself makes the side with HF too high.", "smiles": "F + F[Si](F)(F)O[SiH3] >> F[Si](F)(F)F + O[SiH3]", "free_energy_at_25_C_kJ_per_mol": {"ωB97M-V": -10.3, "PBE0-D3(BJ)": -9.0, "r²SCAN-D4": -14.7, "LC-ωPBE-D3(BJ)": -5.9, "CCSD(T)": -10.4, "ωB97M-V in C-PCM": -7.1}, "energy_without_thermal_terms_by_ωB97M-V_kJ_per_mol": -5.2}, "other_saddles_or_held_points": {"about": "These are the structures' own B3LYP-D4 energies, with no thermal terms, above the reactants' complex. None is on the paths above.", "list": [{"between": ["intermediate 4", "intermediate 2"], "is_a_saddle": true, "energy_kJ_per_mol": -23.6, "changing_bonds_ang": ["O–H 1.51", "O–H 1.24", "O–H 1.62", "O–H 1.04", "O–H 1.18"]}, {"between": ["the products' complex", "intermediate 4"], "is_a_saddle": true, "energy_kJ_per_mol": -22.6, "changing_bonds_ang": ["Si–O 2.68"]}, {"between": ["the products' complex", "intermediate 2"], "is_a_saddle": true, "energy_kJ_per_mol": -8.0, "changing_bonds_ang": ["Si–O 2.84", "O–H 1.35", "O–H 1.10", "O–H 1.04", "O–H 1.48"]}, {"between": ["an adduct", "an adduct"], "is_a_saddle": true, "energy_kJ_per_mol": 0.4, "changing_bonds_ang": ["Si–F 2.15", "F–H 1.10", "O–H 1.27"]}, {"between": ["an adduct", "an adduct"], "is_a_saddle": true, "energy_kJ_per_mol": 10.1, "changing_bonds_ang": ["O–H 1.06", "O–H 2.67", "O–H 1.45"]}]}, "starts_in_the_search": 8142, "doubts": ["Some of these results are doubtful; see the notes after them."], "series": ["Si–OSiH₃, with OH or F on the centre, in which what changes is the number of F groups on the centre", "Si–OSiH₃, with F or OSiH₃ on the centre, in which what changes is the number of OSiH₃ groups on the centre", "SiF₃ bound to another Si through O, in which what changes is the group that leaves", "Si–OSiH₃, with F or CH₃ on the centre, in which what changes is the number of CH₃ groups on the centre", "SiF₃ bound to SiH₃ through a bridge, in which what changes is the bridge", "SiF₃–OSiH₃ with each etchant"], "structures_ang": {"the separate cluster": ["F -0.840 -1.371 2.127", "Si -1.008 -0.107 1.184", "F -0.867 1.173 2.108", "F -2.503 -0.129 0.655", "O 0.038 -0.112 0.014", "Si 1.081 0.096 -1.262", "H 1.416 1.532 -1.351", "H 0.395 -0.367 -2.486", "H 2.287 -0.714 -0.989"], "the reactants' complex": ["F 1.186 1.093 -3.354", "Si 1.348 0.914 -1.778", "F 2.257 -0.376 -1.626", "F -0.116 0.591 -1.270", "O 1.978 2.241 -1.199", "Si 2.538 3.199 0.042", "F -1.647 -2.200 2.439", "O -0.571 -2.590 -1.688", "O -2.639 -0.326 1.377", "O -0.850 1.630 1.780", "O 0.594 -2.218 0.849", "O 1.431 0.339 1.058", "O -2.809 -1.004 -1.224", "H 3.578 2.465 0.793", "H 3.111 4.403 -0.595", "H 1.406 3.563 0.918", "H -2.106 -1.355 1.969", "H -0.782 -3.524 -1.850", "H -0.044 -2.319 -2.457", "H -2.002 0.439 1.468", "H -2.703 -0.539 0.405", "H -0.933 2.397 1.193", "H 0.017 1.215 1.541", "H 0.229 -2.355 -0.052", "H -0.182 -2.286 1.445", "H 1.151 -0.615 1.001", "H 2.204 0.345 1.641", "H -2.047 -1.592 -1.437", "H -3.599 -1.539 -1.392"], "held point 1": ["F -1.207 1.323 1.253", "Si -2.136 0.778 0.092", "F -3.624 1.124 0.524", "F -2.045 -0.803 0.107", "O -1.819 1.415 -1.313", "Si -0.867 2.166 -2.455", "F 0.891 -0.019 -0.880", "O 2.033 1.944 0.445", "O 1.573 1.416 3.083", "O 1.131 -1.796 0.742", "O -0.376 -1.735 -2.479", "O 0.307 -0.967 3.031", "O -0.368 -3.548 -0.455", "H -0.352 1.156 -3.398", "H -1.750 3.120 -3.161", "H 0.228 2.889 -1.776", "H 0.717 -0.061 3.097", "H 1.590 1.236 -0.092", "H 1.635 2.773 0.140", "H 1.041 2.138 3.449", "H 1.721 1.658 2.132", "H 1.037 -0.995 0.050", "H 0.556 -2.548 0.374", "H 0.175 -1.925 -3.253", "H 0.117 -1.042 -1.972", "H -0.651 -0.819 3.047", "H 0.756 -1.494 1.647", "H -0.406 -3.013 -1.291", "H 0.091 -4.369 -0.688"], "intermediate 1": ["F 0.858 2.075 1.364", "Si -0.662 1.924 0.619", "F 0.083 1.435 -0.745", "F -0.933 3.508 0.873", "O -1.155 0.811 1.741", "Si -2.633 0.341 2.342", "F -2.161 1.831 -0.214", "O -2.504 -0.551 -1.551", "O -0.391 -1.954 -1.052", "O 0.578 -1.444 1.263", "O 1.299 -1.307 -2.842", "O 3.284 0.162 -1.779", "O 2.780 0.183 0.921", "H -3.320 -0.562 1.390", "H -3.473 1.530 2.609", "H -2.360 -0.385 3.603", "H 0.015 -0.726 1.614", "H -3.296 -0.976 -1.187", "H -2.462 0.326 -1.116", "H 0.308 -1.697 -1.769", "H -1.227 -1.388 -1.209", "H 0.000 -1.737 -0.122", "H 1.460 -1.013 1.158", "H 3.524 0.208 1.542", "H 1.719 -2.084 -3.241", "H 3.259 1.080 -2.088", "H 2.044 -0.762 -2.463", "H 3.145 0.214 -0.802", "H 2.220 0.958 1.140"], "saddle 1": ["F -1.420 -0.973 2.955", "Si -0.109 -1.457 2.021", "F 0.761 -0.215 2.734", "F 0.304 -2.738 2.944", "O -1.115 -2.028 0.819", "Si -2.736 -2.094 0.570", "F 1.201 -1.605 0.954", "O 2.534 1.355 1.264", "O 0.681 2.503 -2.490", "O 1.231 -1.146 -1.717", "O 2.446 1.048 -1.306", "O -0.771 0.835 0.657", "O -1.024 0.416 -2.012", "H -3.412 -2.930 1.595", "H -3.350 -0.743 0.574", "H -2.950 -2.710 -0.762", "H -0.062 1.853 -2.420", "H 2.344 2.258 1.563", "H 1.928 0.778 1.773", "H 0.381 3.293 -2.014", "H 1.797 1.719 -1.729", "H 0.349 -0.763 -1.937", "H 1.135 -1.474 -0.799", "H 2.010 0.119 -1.482", "H 2.449 1.192 -0.295", "H -1.528 1.210 1.133", "H -0.064 1.493 0.761", "H -1.083 0.562 -1.034", "H -1.926 0.245 -2.320"], "intermediate 2": ["F -1.217 -1.799 0.021", "Si -0.053 -1.700 -1.232", "F 0.580 -3.226 -0.872", "F -1.179 -2.380 -2.293", "O 1.095 -0.960 -0.081", "Si 2.245 -1.770 0.792", "F 1.025 -1.439 -2.502", "O 0.742 2.148 -2.227", "O -0.854 1.757 1.855", "O -0.916 -0.816 2.543", "O -0.763 -0.030 -1.622", "O -2.553 1.252 -0.241", "O 1.179 1.508 0.307", "H 1.658 -2.764 1.721", "H 2.943 -0.735 1.595", "H 3.243 -2.437 -0.079", "H -1.694 -1.109 3.042", "H 1.528 2.107 -2.796", "H 0.244 2.929 -2.518", "H -0.895 0.839 2.247", "H -0.864 2.387 2.592", "H -1.019 -1.211 1.649", "H -3.291 0.705 0.070", "H 1.134 0.467 0.132", "H -1.472 0.398 -1.040", "H -0.182 0.690 -1.971", "H -2.078 1.537 0.574", "H 0.390 1.720 0.922", "H 1.026 1.930 -0.587"], "saddle 2": ["F -1.208 -1.780 -0.003", "Si -0.064 -1.639 -1.258", "F 0.626 -3.133 -0.889", "F -1.150 -2.333 -2.335", "O 1.099 -0.895 -0.047", "Si 2.238 -1.755 0.834", "F 1.042 -1.329 -2.485", "O 0.738 2.102 -2.322", "O -0.880 1.745 1.893", "O -0.913 -0.856 2.562", "O -0.768 0.016 -1.594", "O -2.548 1.260 -0.203", "O 1.227 1.493 0.300", "H 1.600 -2.762 1.706", "H 2.909 -0.734 1.673", "H 3.236 -2.389 -0.054", "H -1.682 -1.159 3.068", "H 1.492 1.976 -2.920", "H 0.263 2.879 -2.657", "H -0.905 0.828 2.279", "H -0.956 2.368 2.631", "H -1.030 -1.236 1.665", "H -3.282 0.703 0.099", "H 1.140 0.281 0.106", "H -1.485 0.439 -1.009", "H -0.201 0.739 -1.974", "H -2.065 1.527 0.617", "H 0.457 1.727 0.894", "H 1.070 1.916 -0.578"], "intermediate 3": ["F -1.211 -1.774 -0.022", "Si -0.082 -1.625 -1.281", "F 0.624 -3.104 -0.904", "F -1.154 -2.306 -2.367", "O 1.108 -0.896 -0.023", "Si 2.250 -1.777 0.861", "F 1.046 -1.296 -2.475", "O 0.725 2.086 -2.376", "O -0.915 1.754 1.923", "O -0.894 -0.866 2.560", "O -0.751 0.035 -1.572", "O -2.534 1.264 -0.195", "O 1.268 1.565 0.320", "H 1.583 -2.790 1.700", "H 2.908 -0.762 1.714", "H 3.239 -2.393 -0.046", "H -1.644 -1.188 3.084", "H 1.462 1.929 -2.989", "H 0.233 2.835 -2.747", "H -0.918 0.833 2.297", "H -1.058 2.359 2.666", "H -1.028 -1.241 1.664", "H -3.271 0.704 0.093", "H 1.150 0.161 0.104", "H -1.476 0.459 -0.991", "H -0.187 0.757 -1.969", "H -2.059 1.525 0.634", "H 0.495 1.789 0.897", "H 1.091 1.962 -0.559"], "saddle 3": ["F -0.146 -2.147 -1.787", "Si -0.734 -2.260 -0.199", "F -1.791 -3.457 -0.546", "F 0.667 -3.043 0.189", "O 1.247 -0.300 0.406", "Si 2.715 -0.858 0.913", "F -1.102 -2.200 1.440", "O -0.146 1.568 1.779", "O -0.160 3.039 -0.503", "O -2.668 0.515 1.709", "O -0.783 1.068 -2.016", "O -1.510 -0.783 -0.445", "O 1.241 -0.179 -3.055", "H 2.608 -1.722 2.116", "H 3.304 -1.626 -0.206", "H 3.613 0.280 1.249", "H 0.731 3.377 -0.688", "H -1.069 1.233 1.889", "H 0.144 1.877 2.651", "H 0.772 0.373 0.955", "H -3.388 1.132 1.504", "H -1.948 -0.393 0.346", "H -1.100 0.313 -1.376", "H -0.506 1.871 -1.434", "H 0.054 0.698 -2.462", "H 0.958 -1.011 -2.621", "H -2.993 -0.024 2.448", "H -0.102 2.612 0.389", "H 2.092 0.046 -2.646"], "the products' complex": ["F -0.922 -2.247 -2.197", "Si -1.078 -2.456 -0.530", "F -2.162 -3.657 -0.785", "F 0.495 -2.904 -0.448", "O 1.888 0.095 0.254", "Si 2.681 -1.010 1.199", "F -1.220 -2.691 1.141", "O 0.203 1.843 1.383", "O -0.893 3.093 -0.777", "O -1.965 0.322 2.038", "O -0.964 0.911 -2.123", "O -1.573 -0.869 -0.396", "O 1.504 0.308 -2.407", "H 1.744 -1.719 2.104", "H 3.341 -1.961 0.279", "H 3.712 -0.337 2.031", "H -0.292 3.750 -1.162", "H -0.568 1.332 1.733", "H 0.558 2.344 2.134", "H 1.280 0.755 0.690", "H -1.910 -0.257 2.815", "H -1.744 -0.516 0.510", "H -1.269 0.204 -1.440", "H -0.954 1.813 -1.629", "H 0.021 0.676 -2.315", "H 1.725 0.164 -1.450", "H -2.805 0.800 2.136", "H -0.447 2.770 0.046", "H 1.613 -0.556 -2.832"], "intermediate 4": ["F 0.015 -2.115 -1.541", "Si -0.672 -1.968 0.008", "F -1.865 -3.093 -0.327", "F 0.392 -3.154 0.579", "O 0.776 -0.757 0.434", "Si 2.379 -1.214 0.730", "F -1.255 -1.724 1.595", "O 0.159 1.589 1.353", "O -0.174 3.141 -0.852", "O -2.012 0.698 2.637", "O -0.838 1.093 -2.255", "O -1.580 -0.595 -0.564", "O 1.231 -0.243 -3.066", "H 2.501 -1.926 2.019", "H 2.852 -2.038 -0.397", "H 3.123 0.064 0.792", "H -0.891 3.785 -0.743", "H -0.648 1.378 1.902", "H 0.835 1.895 1.978", "H 0.516 0.176 0.750", "H -2.005 0.734 3.606", "H -2.232 -0.244 0.058", "H -1.173 0.395 -1.541", "H -0.585 1.944 -1.742", "H 0.016 0.689 -2.630", "H 2.077 0.049 -2.694", "H -1.822 -0.236 2.409", "H -0.079 2.691 0.025", "H 0.959 -1.014 -2.522"], "held point 2": ["F 2.774 1.831 -3.090", "Si 2.263 1.442 -1.638", "F 3.069 0.151 -1.213", "F 2.683 2.641 -0.696", "O 0.700 1.159 -1.634", "Si -0.804 1.863 -1.933", "F -0.903 -2.017 2.951", "O 0.164 -1.774 -1.239", "O -2.203 -0.485 1.689", "O -0.632 1.630 1.226", "O 1.308 -1.977 1.313", "O 1.872 0.669 1.617", "O -2.539 -1.762 -0.666", "H -0.833 3.211 -1.334", "H -0.931 1.959 -3.404", "H -1.827 0.961 -1.384", "H -1.495 -1.323 2.393", "H 0.507 -2.326 -1.959", "H 0.388 -0.861 -1.487", "H -1.639 0.320 1.503", "H -2.373 -0.923 0.810", "H -0.792 2.364 1.838", "H 0.299 1.335 1.404", "H 0.920 -1.986 0.411", "H 0.542 -2.079 1.917", "H 1.722 -0.309 1.536", "H 2.196 0.802 2.521", "H -1.596 -1.846 -0.941", "H -2.841 -2.670 -0.512"], "saddle 4": ["F 2.796 -1.594 0.302", "Si 1.215 -1.820 0.179", "F 1.273 -3.402 -0.206", "F 0.575 -1.309 -1.197", "O 0.311 -1.869 1.489", "Si -0.488 -1.562 2.898", "F 2.625 1.029 2.564", "O 2.206 1.609 -1.625", "O -0.573 2.131 -1.937", "O -1.220 1.201 0.645", "O -2.729 -0.769 -0.385", "O 1.275 0.372 0.568", "O -1.908 -0.067 -2.904", "H -0.129 -0.216 3.395", "H -1.941 -1.641 2.634", "H -0.088 -2.591 3.883", "H 2.085 0.771 1.787", "H 2.805 2.362 -1.496", "H 2.659 1.025 -2.255", "H -1.828 0.463 0.367", "H -0.833 1.975 -1.004", "H -1.603 1.602 1.439", "H 0.338 0.728 0.650", "H -2.477 -0.605 -1.329", "H -2.385 -1.651 -0.177", "H 0.396 1.990 -1.936", "H 1.671 0.846 -0.216", "H -2.620 0.239 -3.485", "H -1.409 0.751 -2.648"], "saddle 5": ["F -1.395 1.047 -2.731", "Si -1.528 0.886 -1.068", "F -2.850 -0.059 -1.278", "F -2.115 2.381 -0.799", "O 0.141 0.998 -0.887", "Si 1.292 1.314 -2.052", "F 1.415 -1.759 1.842", "O -1.259 -2.000 1.238", "O -0.598 1.898 2.669", "O 1.436 0.562 1.466", "O -0.711 -1.655 -1.403", "O 1.872 -2.339 -0.826", "O -1.691 0.462 0.700", "H 1.053 2.629 -2.689", "H 1.342 0.249 -3.076", "H 2.581 1.350 -1.323", "H 0.975 0.692 0.595", "H -1.155 -2.189 0.276", "H -0.337 -2.021 1.576", "H -0.989 1.710 3.537", "H -0.578 2.866 2.593", "H 0.850 1.035 2.105", "H 1.427 -0.654 1.698", "H 0.252 -1.868 -1.356", "H -1.047 -2.083 -2.204", "H 1.812 -2.182 0.140", "H 2.627 -1.808 -1.121", "H -1.284 1.054 1.393", "H -1.539 -0.517 0.986"], "saddle 6": ["F -0.836 3.089 -0.557", "Si -0.285 1.922 0.446", "F -0.886 2.666 1.840", "F 1.226 2.399 0.924", "O -1.518 0.755 0.571", "Si -2.928 0.824 1.457", "F -0.474 0.457 -2.902", "O -1.302 -2.037 -2.471", "O -0.838 -1.719 0.005", "O 1.679 -1.796 0.554", "O 0.756 0.049 2.485", "O 3.063 0.126 -0.827", "O 0.451 0.945 -0.781", "H -3.736 -0.330 0.995", "H -2.672 0.681 2.908", "H -3.663 2.079 1.186", "H 1.155 -0.641 1.917", "H -1.000 -1.153 -2.791", "H -1.082 -0.753 0.184", "H -1.019 -1.901 -0.999", "H 0.165 -1.802 0.172", "H 2.139 -2.644 0.653", "H 2.260 -1.212 0.008", "H 1.489 0.651 2.681", "H -0.066 0.681 -1.940", "H 3.440 -0.054 -1.703", "H 3.769 0.569 -0.329", "H 1.428 0.833 -0.792", "H -0.715 -2.684 -2.893"], "saddle 7": ["F 0.089 2.827 -0.591", "Si 0.681 1.305 -1.036", "F 1.631 1.837 -2.271", "F 1.087 -0.310 -1.144", "O -0.769 0.982 -1.873", "Si -2.068 1.950 -2.184", "F -0.791 0.534 0.839", "O 1.363 -2.737 1.015", "O 2.184 -0.391 1.968", "O -1.321 -1.691 -2.142", "O 0.105 0.320 3.289", "O 1.797 1.402 0.280", "O -1.101 -1.779 0.448", "H -2.786 2.354 -0.951", "H -1.679 3.165 -2.942", "H -2.990 1.144 -3.022", "H -0.965 -0.681 0.640", "H 1.836 -3.043 0.223", "H 1.426 -3.468 1.652", "H 1.433 -0.149 2.625", "H 1.941 -1.290 1.593", "H -1.094 -0.727 -2.160", "H -2.227 -1.750 -2.484", "H 0.198 1.169 3.748", "H -0.337 0.524 2.422", "H 2.063 0.330 1.200", "H 1.756 2.240 0.764", "H -1.236 -1.857 -0.555", "H -0.227 -2.210 0.651"], "saddle 8": ["F -0.088 2.032 -0.260", "Si 0.925 1.548 0.975", "F 1.030 3.066 1.665", "F 1.888 0.836 2.164", "O 0.857 -0.207 0.210", "Si 1.450 -1.630 0.910", "F 2.290 1.830 -0.001", "O 2.048 1.763 -2.739", "O -2.161 -2.697 1.558", "O -2.376 -0.096 0.955", "O -0.536 1.131 1.923", "O 0.308 -0.228 -2.296", "O -2.382 0.025 -1.692", "H 0.823 -1.809 2.232", "H 2.923 -1.585 1.009", "H 1.033 -2.703 -0.019", "H -2.278 -1.066 1.170", "H 1.676 2.592 -3.077", "H 2.177 1.912 -1.778", "H -1.820 -3.227 0.820", "H -1.527 -2.845 2.278", "H -1.450 0.505 1.426", "H -2.368 -0.022 -0.047", "H -2.736 0.861 -2.031", "H -0.362 0.795 2.815", "H 0.576 -1.031 -2.768", "H 0.910 0.502 -2.612", "H 0.619 -0.244 -0.787", "H -1.448 -0.007 -2.003"], "saddle 9": ["F 0.496 2.529 -0.513", "Si 0.933 0.934 -0.767", "F 2.338 1.244 -1.536", "F 1.095 -0.715 -0.679", "O -0.210 0.768 -1.990", "Si -1.197 1.867 -2.736", "F -1.270 0.518 0.650", "O -1.129 -1.850 -2.357", "O 1.662 -1.117 2.401", "O 1.086 2.887 2.589", "O -0.007 -3.173 1.628", "O 1.461 0.945 0.920", "O -1.913 -1.758 0.229", "H -2.185 2.446 -1.797", "H -0.408 2.957 -3.360", "H -1.917 1.119 -3.795", "H -1.558 -0.460 0.477", "H -1.839 -1.777 -3.013", "H -0.733 -0.949 -2.304", "H 1.092 -1.877 2.124", "H 2.567 -1.464 2.410", "H 0.148 3.125 2.668", "H 1.526 3.707 2.310", "H 0.439 -3.825 1.063", "H -0.344 -3.685 2.382", "H 1.544 0.080 1.473", "H 1.291 1.738 1.530", "H -1.695 -1.893 -0.732", "H -1.272 -2.322 0.725"]}, "notes_on_the_results": {"doubts": ["The highest point of the climb is held point 1, and no saddle, so the barrier is only a rough one."]}, "run_times": ["search by a learned potential (OrbMol-v2) plus a model of solvation (29 atoms): 634 s on 32 vCPUs (Intel Xeon).", "convergence of saddles, with the descents to their ends, by B3LYP-D4 in C-PCM water, in PySCF, 17 runs (29 atoms): 428 to 1,376 s each on 8 vCPUs (AMD EPYC, Intel Xeon).", "relaxation of the lowest candidates by B3LYP-D4 in C-PCM water, in PySCF, 7 runs (29 atoms): 173 to 748 s each on 8 vCPUs (AMD EPYC, Intel Xeon).", "vibrations by B3LYP-D4 in C-PCM water, in PySCF, 17 runs (29 atoms): 544 to 1,287 s each on 32 vCPUs (AMD EPYC, Intel Xeon).", "def2-TZVPD single points in PySCF, in four functionals in SMD water, and in ωB97M-V also in C-PCM and a vacuum, 22 runs (29 atoms): 526 to 1,134 s each on 8 vCPUs (AMD EPYC, Intel Xeon).", "search by a learned potential (OrbMol-v2) plus a model of solvation, 4 runs (2 to 9 atoms): 11 to 175 s each on 4 vCPUs (AMD EPYC, Intel Xeon).", "relaxation of the lowest candidates by B3LYP-D4 in C-PCM water, in PySCF, 9 runs (2 to 20 atoms): 12 to 297 s each on 4 vCPUs (AMD EPYC, Intel Xeon).", "vibrations by B3LYP-D4 in C-PCM water, in PySCF, 4 runs (2 to 9 atoms): 7 to 130 s each on 4 vCPUs (AMD EPYC).", "search by a learned potential (OrbMol-v2) plus a model of solvation, 2 runs (20 atoms): 272 to 680 s each on 16 vCPUs (Intel Xeon).", "vibrations by B3LYP-D4 in C-PCM water, in PySCF (20 atoms): 299 s on 16 vCPUs (Intel Xeon).", "def2-TZVPD single points in PySCF, in four functionals in SMD water, and in ωB97M-V also in C-PCM and a vacuum, 5 runs (2 to 20 atoms): 11 to 288 s each on 4 vCPUs (AMD EPYC, Intel Xeon)."]}